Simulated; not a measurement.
{"formula": "LaRuRh2Ga4", "space_group": "R-3m", "property": "Mössbauer parameters", "of": {"nucleus": "99Ru"}, "method": {"name": "r²SCAN", "program": "dft", "known_error": "In our tests its isomer shifts missed 11 measured ones by 0.06 mm/s on average, of a range of 1.9."}, "notes": ["The parameters are for atoms at rest. Velocities are for the γ ray of 89.4 keV. The coupling is eQVzz, for the excited level's tabulated quadrupole moment Q of +231 mb (Stone, IAEA, INDC(NDS)-0833, 2021).", "The isomer shift is against Ru metal, from the density at the nucleus by a straight line that is fitted to the measured shifts of 11 sites. Four of those are complex ions, which we calculated in salts of our own choice. We haven't compared this nucleus's calculated couplings with measured ones."], "values": {"sites": {"Ru": {"isomer_shift_mm_per_s": -0.66, "quadrupole_coupling_mm_per_s": -0.23, "Vzz_1e21_V_per_m2": -3.0, "asymmetry": 0, "Vzz_axis": "along c (towards a neighbouring Ga)"}}}, "structure": {"cell": {"a": 4.216, "c": 26.957}, "sites": [["La", "3a", 0, 0, 0], ["Ru", "3b", 0, 0, 0.5], ["Rh", "6c", 0, 0, 0.2332], ["Ga", "6c", 0, 0, 0.1339], ["Ga", "6c", 0, 0, 0.4066]], "relaxed_in": "r²SCAN", "starting_structure": "a calculated one from the Alexandria database"}, "ground_state": {"method": "r²SCAN", "program": "dft", "energy_above_hull_meV_per_atom": 54, "magnetic_order": "none"}, "notes_on_the_results": {"notes": ["By Löwdin's projections, Ru's d orbitals hold 7.60 electrons, and dxy + dx²−y² − (dxz + dyz)/2 − dz² is −0.02, with z along the axis of Vzz. These counts move charge from anions to cations, so they compare only between sites with like neighbours, and to about 0.03 electron. A positive imbalance makes Vzz more positive, but uneven p orbitals, which aren't counted, often outweigh it."]}, "run_times": {"this_property": ["r²SCAN single point with electric field gradients (8 atoms, 3,267 k-points): 19 s on 16 vCPUs (AMD EPYC).", "r²SCAN single point with electric field gradients (8 atoms, 1,350 k-points): 27 s on 4 vCPUs (AMD EPYC).", "r²SCAN single point (8 atoms, 722 k-points): 28 s on 4 vCPUs (AMD EPYC).", "Together these used 8.7 vCPU-minutes."]}}